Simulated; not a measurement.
{"formula": "Mn3GeN", "space_group": "Cmcm", "property": "electric field gradients and quadrupole couplings", "method": {"name": "r²SCAN", "program": "dft", "known_error": "In our tests on 74 crystals, none a known magnet or with a U, 83 quadrupole couplings lay typically 10% from the measured ones, but small ones can be far off, and in four salts with nearly degenerate d orbitals Fe's Mössbauer splittings were mostly 1.6 to 3 times too large."}, "notes": ["The gradients are for atoms at rest. Vzz is the tensor's principal value of largest size. A coupling is the size of eQVzz/h, for the isotope's tabulated quadrupole moment Q (Stone, IAEA, INDC(NDS)-0833, 2021). A site's number counts its element's sites in the structure's order.", "The gradients are those of the magnetic state, whose order, uneven filling of the orbitals or slight distortion can give a site a gradient or an asymmetry that the structure's symmetry forbids. Where it makes a site's atoms differ, the largest is given. An NQR line leaves out the hyperfine field of that order, which would split it.", "The remaining notes are on the crystal's structure and ground state.", "r²SCAN can give a metal moments that are too large, or that the real one lacks, and can choose the wrong order.", "r²SCAN's large moments on Mn made several metals' volumes over 5% too large in our tests."], "caution": "Some of these results are doubtful; see the notes after them.", "values": {"sites": {"Mn1": {"Vzz_1e21_V_per_m2": -11.1, "asymmetry": 0.05, "Vzz_axis": "along c (towards a neighbouring N)", "isotope": "55Mn", "quadrupole_coupling_size_MHz": 88.4, "highest_NQR_line_MHz": 26.5}, "Mn2": {"Vzz_1e21_V_per_m2": 0.78, "asymmetry": 0.92, "Vzz_axis": "at 82° to its shortest bond (to N)", "isotope": "55Mn", "quadrupole_coupling_size_MHz": 6.25, "highest_NQR_line_MHz": 1.67}, "Ge": {"Vzz_1e21_V_per_m2": 10.8, "asymmetry": 0.77, "isotope": "73Ge", "quadrupole_coupling_size_MHz": 51.1, "highest_NQR_line_MHz": 8.08}, "N": {"Vzz_1e21_V_per_m2": -0.95, "asymmetry": 0.52, "isotope": "14N", "quadrupole_coupling_size_MHz": 0.471, "highest_NQR_line_MHz": 0.415}}}, "structure": {"cell": {"a": 3.076, "b": 10.969, "c": 7.631}, "sites": [["Mn", "4c", 0, 0.0367, 0.25], ["Mn", "8f", 0, 0.37, 0.0492], ["Ge", "4c", 0, 0.7376, 0.25], ["N", "4a", 0, 0, 0]], "relaxed_in": "r²SCAN", "starting_structure": "a calculated one from the Open Quantum Materials Database"}, "ground_state": {"method": "r²SCAN", "program": "dft", "energy_above_hull_meV_per_atom": 0, "magnetic_order": "antiferromagnetic"}, "notes_on_the_results": {"notes": ["By Löwdin's projections, Mn1's d orbitals hold 5.56 electrons, and dxy + dx²−y² − (dxz + dyz)/2 − dz² is −0.01, with z along the axis of Vzz; Mn2's d orbitals hold 5.57 electrons, and dxy + dx²−y² − (dxz + dyz)/2 − dz² is −0.11, with z along the axis of Vzz. These counts move charge from anions to cations, so they compare only between sites with like neighbours, and to about 0.03 electron. A positive imbalance makes Vzz more positive, but uneven p orbitals, which aren't counted, often outweigh it.", "At Ge and N, a coarser mesh of k-points may change the gradient by up to a quarter, or by 0.04 × 10²¹ V/m² where it is small.", "Where the asymmetry is near 1, Vzz's sign and axis say little."]}, "run_times": {"this_property": ["r²SCAN single point with electric field gradients, 2 runs (20 atoms, spin-polarised): 33 s (720 k-points) and 72 s (360 k-points) on 16 vCPUs.", "r²SCAN single point (20 atoms, 400 k-points, spin-polarised): 69 s on 16 vCPUs (Intel Xeon).", "Together these used 46 vCPU-minutes."]}}